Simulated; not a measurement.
{"formula": "MnPd4Ag", "space_group": "C2/m", "property": "orbital make-up of the electronic states", "method": {"name": "r²SCAN, with Löwdin's projections of the states", "program": "our DFT code", "known_error": "In our tests on 61 crystals, our DFT code and VASP agreed within 0.05 eV on a centre and 1 point on a share nine times in ten, but another choice of orbitals often changes a share by 10 to 60% of itself, and typically moves a centre by 0.1 eV, or by 0.3 for an early metal's d and 0.7 for a metal's p."}, "notes": ["Our DFT code projects the states on free atoms' orbitals, made orthogonal by Löwdin's method, and our own script averages over energy, so counts and shares are approximate.", "A shell's centre is the mean energy of the middle 80% of its filled states, over all its element's atoms, and its marks are the means around their 10% and 90% points. Its count includes its share of the bonds, so a formally empty shell has one too.", "Energies are from the Fermi level, and states are counted down to −12 eV. A shell may have gaps between its marks, so its centre is a mean and needn't be a level. Weight in a distant band can pull a mark far out, and the centre too.", "Densities of states are of both spins, and are converged to about 5%, except beside narrow peaks and in dips. Those at the Fermi level are averaged over about 0.1 eV, so beside a steep edge they take in its tail.", "The rest of the states lies in shells that aren't named, such as most elements' outer s, or in no orbital, as between the atoms. Most metals' empty p shells aren't projected on, so their neighbours' counts and shares take in part of that weight.", "The remaining notes are on the crystal's structure and ground state.", "r²SCAN can give a metal moments that are too large, or that the real one lacks, and can choose the wrong order."], "caution": "The crystal's structure or ground state is in some doubt; see the notes after the results.", "structure": {"cell": {"a": 9.502, "b": 5.671, "c": 6.979, "beta": 102.7}, "sites": [["Mn", "4i", 0.1293, 0, 0.3281], ["Pd", "4g", 0, 0.2459, 0], ["Pd", "4i", 0.2501, 0, 0.0045], ["Pd", "8j", 0.1189, 0.2458, 0.6649], ["Ag", "4i", 0.3695, 0, 0.6673]], "relaxed_in": "r²SCAN", "starting_structure": "a calculated one from the Alexandria database"}, "values": {"filled_shells": {"Mn 3d": {"electrons_per_atom": 5.4, "centre_eV": -3.09, "lower_mark_eV": -4.7, "upper_mark_eV": -1.3}, "Pd 4d": {"electrons_per_atom": 9.4, "centre_eV": -2.41, "lower_mark_eV": -4.5, "upper_mark_eV": -0.7}, "Ag 4d": {"electrons_per_atom": 9.8, "centre_eV": -4.57, "lower_mark_eV": -5.5, "upper_mark_eV": -2.2}}, "states_at_the_fermi_level_per_eV_per_atom": 0.5, "mean_states_per_eV_per_atom_in_ranges_from_the_fermi_level": {"−1.5 to 0 eV": 1.48, "−0.3 to 0 eV": 0.83, "0 to 0.3 eV": 0.35, "0 to 1.5 eV": 0.32}, "shares_at_the_fermi_level_percent": {"Pd 4d": 75, "Mn 3d": 3, "Ag 4d": 2, "the rest": 21}, "states_at_the_fermi_level_per_eV_per_atom_of_its_element": {"Mn 3d": 0.098, "Pd 4d": 0.56, "Ag 4d": 0.045}}, "ground_state": {"method": "r²SCAN", "program": "our DFT code", "energy_above_hull_meV_per_atom": 40, "magnetic_order": "antiferromagnetic", "kind_of_order_is_decided_in_this_method": false}, "notes_on_the_results": {"notes": ["Within 1.5 eV of the Fermi level the density of states, per eV and atom and averaged over about 0.1 eV, is highest (1.97) at −1.05 eV. Within 1.5 eV of the Fermi level it is lowest (0.29) at +1.10 eV.", "The remaining notes are on the crystal's structure and ground state.", "The magnetic order is undecided, since the lowest states are too close to rank with confidence."]}, "run_times": {"this_property": ["Our DFT code, r²SCAN single point with density of states (24 atoms, 140 k-points, 840-point k-mesh for the density of states, spin-polarised): 16 min on 16 vCPUs (Intel Xeon)."]}}